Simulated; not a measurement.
{"film": "amorphous In–Zn oxide (In:Zn = 2:1)", "defect": "one F in place of an O", "series": "F atoms in place of O in amorphous In–Zn oxide (In:Zn = 2:1), from site to site", "method": "Plane-wave PAW DFT in our DFT code, at the one k-point (¼, ¼, ¼) and at the film's own fixed lattice. r²SCAN found the structures, with the middle of a smooth cutoff at 330 eV in the searches and then at 540 eV. HSE06, DD-PBE0 and HISS are single points at those structures, at 510 eV. DD-PBE0 has 1/ε∞ = 0.246 of exact exchange, by the film's calculated ε∞, and HISS is a double range-separated hybrid. An even number of electrons was relaxed without spin, and then tested for a lower magnetic state in r²SCAN, but not in the hybrids. \"HSE06, relaxed\" is no single point, but has each structure converged again in HSE06. At each charge DFT relaxed starting structures about the site. Where a first round of those gave a form of the wanted sort, with an even number of electrons, a learned potential proposed more. The lowest form of that sort was taken, which needn't be the lowest in the cell. Where hops were searched, it then settled, step by step, into any lower minimum that it reaches with its charge kept, either over less than 0.2 eV or, if that minimum is no hop away, by a way no higher than its lowest hop. The film wasn't annealed about it. At +1 it's the ion F⁻ at the chosen O's site, or within 2.5 Å of it. At −1, r²SCAN searched for a form that traps two further electrons on metals, of which one lies within 4.2 Å of that site or of the ion. Where there is none, or the level (+1/−1) lies over the conduction edge, it's a shallow donor as far as this search shows, and any such trap is at most metastable. Its starts had the ion at or beside its site, so that form and level are for an ion that has had no time to diffuse away. Parting into a neutral vacancy and a distant ion is often lower, and is estimated apart, where both were calculated. That adds the vacancy's formation energy to that of the added ion that is its cell's lowest in r²SCAN, with no interaction or barrier. Charge 0 wasn't searched, since all three traps of one electron that we tested gave it to the band in a larger cell. A formation energy has the Fermi level at the same method's conduction edge, counts F from ½F₂ and O from ½O₂ at rest, and has Kumagai and Oba's correction for a charge's images. A level (q/q′) is the Fermi level at which those charges' lowest forms tie. Unless they say otherwise, levels are counted from the same method's conduction edge in the perfect cell, with its atoms at rest, so a positive one is in the band. The valence edge is that cell's highest filled level, and a level under it means that the holes would rather be in the band. Two charges' forms may lie at different places, and what is calculated from both then includes the energy of that move. The edges are from a 2×2×2 mesh through Γ. Electrons that spread over more than a quarter of the atoms are the band's, and give no value. Atoms' charges and spins, lengths and harmonic wavenumbers are r²SCAN's, the last with all but the defect's own atoms held. A free energy adds the ideal gases, those atoms' modes and an O₂'s spin states, less the chosen O's three modes for each O of the film that those atoms include or replace, and no other change in the film's vibrations or edges. To see whether the glass itself had relaxed, each of r²SCAN's forms was undone and relaxed, which can miss a gain. A form one hop away wasn't, and may include one. It's the end of a hop that was recorded, and others may end lower. In, Ga and Zn count as bonded to O, F or N within 2.65, 2.35 and 2.5 Å, and to Cl within 0.35 more. Two anions are bonded within 2.1 Å, or 2.3 with Cl. A metal's count of O leaves out an added O₂. Its bond to O is broken or made if it passes that length by 0.15 Å on both sides. Coordinates are in Å from the middle of the defect's anions, or from the O that has most of a lone hole, as are a form's distances to the chosen site and to other forms. The film's change leaves out any atom that is added or taken out, with its bonds.", "film's_making": "The film is modelled by 8 cubic, periodic and stoichiometric cells of 168 atoms, with no surface and no hydrogen of their own. A learned potential cooled each from a melt, at 30 K/ps from 1,900 to 700 K, at no pressure. Most compositions were cooled more slowly, but those like this one then tend to crystallise. r²SCAN relaxed the cells to zero pressure, though a cube keeps a shear stress of about 1 GPa, and aged them: it put a vacancy (neutral, and +2) or a proton at each O, or a hydride beside each metal atom, relaxed, undid that and relaxed again, and kept any form that was over 0.04 eV lower with no O–O or metal–metal bond. A wider search can still find lower ones. A sputtered or ALD film isn't made so, and its structure may differ.", "known_errors": "At 30 sites of ten such defects in three compositions, r²SCAN's search was repeated with up to twice the starts and other random shakes. Of their 55 forms, 51 kept their energy within 0.05 eV. The other four differed by 0.3 to 0.5 eV (20 to 35% of r²SCAN's mean gap), two each way, so a search can miss a lower form. The two that fell were among the five traps beside F or Cl, so the level (+1/−1) may well be too high, there by 0.15 eV. In cells four times as large, relaxed again in r²SCAN at the lower cutoff and with no new search, 55 formation energies moved by 0.13 eV, and 39 levels by 0.12 (root mean squares; both about 9% of that gap). Those of charged added O, of two holes and of two trapped electrons moved by up to 0.5. At the same structures, 16 r²SCAN levels differed in VASP by 0.04 eV, and 47 formation energies by 0.08 (root mean squares; 3 and 6% of that gap). From each method's conduction edge, 27 two-electron levels of added O, and of N, F or Cl in an O's place, lay on average 0.60 eV higher in r²SCAN than in the RPA with G₀W₀'s edge, and 0.42 higher in HSE06 (20 and 14% of G₀W₀'s gap). DD-PBE0's and HISS's differed from the RPA's by 2 and 4% of it (root mean squares).", "lab_check": "No energy or level of this defect in an amorphous film was compared with a measurement, so those and their trends with composition are unchecked. In crystals, the enthalpies of making ZnF₂ and GaF₃ from their metals' oxides and F₂, with O₂ given off, were compared with measured ones, at 298 K and with r²SCAN's harmonic modes. HSE06's were 2.5% off (0.05 eV for each F; a root mean square), within our bar of 0.2 eV, r²SCAN's and DD-PBE0's 3%, and HISS's 6%. In crystalline In₂O₃ and ZnO, r²SCAN's search found no form that traps further electrons. That agrees with measured films of In₂O₃ and (Mg,Zn)O, in which F is a shallow donor, though most of their F gives no carrier. HSE06's gap of amorphous InGaZnO₄ is 21% under measured ones, and DD-PBE0's and HISS's are 8 to 9% over.", "cell": {"atoms": "In48 Zn24 O96", "side_Å": 13.08, "film's_density_g/cm³": 6.48}, "site": "cell 8, site 105 (In4), an O that was chosen at random, apart from its cell's others", "that_O_in_the_perfect_film": {"its_metals_(and_how_many_O_each_has)": "In at 2.05 Å (6 O), In at 2.10 Å (6 O), In at 2.20 Å (6 O), In at 2.34 Å (6 O)", "Bader_charge_e": -1.3, "electron's_potential_energy_over_the_mean_at_O_eV": 0.71, "atoms_within_3.5_Å_of_it_xyz": "O 0.00 0.00 0.00; In -0.18 -1.50 -1.39; In -1.24 1.32 1.07; In 1.90 -0.36 1.06; In 0.85 1.61 -1.48; O 0.49 0.78 2.39; O 1.79 -1.91 -0.59; O 2.58 0.92 -0.44; O 0.07 0.13 -2.78; O -0.32 2.76 -0.23; O -2.39 -1.59 -0.73; O -2.08 -0.32 2.19; O 0.12 -2.15 2.38; In -1.90 -2.30 1.25; O -2.90 1.52 -0.38; O -0.52 -3.41 -0.04"}, "cell's_gap_eV": {"r²SCAN": 0.83, "HSE06": 1.89, "DD-PBE0": 2.54, "HISS": 2.77, "HSE06, relaxed": 1.99}, "calculated_static_permittivity_in_the_correction": 14.2, "charges": [{"charge": "+1", "starting_structures": "21", "it_is": "a fluoride ion", "its_anions": [{"atom": "F", "its_metals_(and_how_many_O_each_has)": "In at 2.09 Å (5 O), In at 2.18 Å (5 O), In at 2.41 Å (5 O)", "Bader_charge_e": -0.81}], "from_the_chosen_site_Å": 0.32, "film's_change": {"furthest_move": "O by 0.32 Å"}, "atoms_within_3.5_Å_xyz": "F 0.00 0.00 0.00; In 0.04 -1.33 -1.61; In -1.14 1.56 1.01; In 2.21 -0.18 0.95; O 0.69 0.93 2.15; O 1.93 -1.65 -0.71; O -2.17 -1.38 -0.93; O 0.16 0.45 -2.74; O -1.92 -0.13 2.04; In 1.09 2.04 -1.68; O -0.23 2.84 -0.35; O 2.64 1.05 -0.65; In -1.72 -2.10 1.07; O 0.32 -1.97 2.20; O -0.32 -3.20 -0.24; O -2.77 1.69 -0.46", "its_own_atoms'_wavenumbers_cm⁻¹": [496, 272, 175], "formation_energy_eV": {"r²SCAN": -2.33, "HSE06": -2.14, "DD-PBE0": -1.86, "HISS": -1.87, "HSE06, relaxed": -2.1}, "of_which_the_images'_correction_in_r²SCAN_eV": 0.1, "to_add_for_a_free_energy_eV": {"against": "1 bar of F₂ and 0.2 bar of O₂", "100 °C": -0.06, "250 °C": -0.09, "400 °C": -0.12}}, {"charge": "−1", "starting_structures": "29, of which 29 shared their charge with a band, or had no bond to hold it", "no_form": "r²SCAN found none here, and the hybrids weren't tried."}], "levels_from_the_conduction_edge_eV": "None was found: in r²SCAN no form kept further electrons at the defect, so there it's probably a shallow donor.", "formation_energy_of_this_site's_bare_vacancy,_before_any_settling_elsewhere,_by_charge_eV": {"+2": {"r²SCAN": 1.18, "HSE06": 1.28, "DD-PBE0": 1.87, "HISS": 2.29, "HSE06, relaxed": 1.35}, "0": {"r²SCAN": 3.08, "HSE06": 2.96, "DD-PBE0": 3.0, "HISS": 3.62, "HSE06, relaxed": 2.9}}, "energy_of_filling_it_from_½F₂,_with_electrons_at_the_conduction_edge_eV": {"from charge 0 to +1": {"r²SCAN": -5.41, "HSE06": -5.1, "DD-PBE0": -4.86, "HISS": -5.48, "HSE06, relaxed": -5.0}, "from charge +2 to +1": {"r²SCAN": -3.5, "HSE06": -3.42, "DD-PBE0": -3.73, "HISS": -4.15, "HSE06, relaxed": -3.45}}, "if_it_parts_into_that_vacancy_and_a_distant_ion": {"added_ions_compared_in_this_cell": 2, "formation_energy_of_the_lowest_at_−1_eV": {"r²SCAN": -3.47, "HSE06": -3.37, "DD-PBE0": -3.67, "HISS": -4.01, "HSE06, relaxed": -3.34}, "its_sum_with_the_neutral_vacancy's_eV": {"r²SCAN": -0.38, "HSE06": -0.41, "DD-PBE0": -0.67, "HISS": -0.4, "HSE06, relaxed": -0.44}, "level_(+1/−1)_with_that_sum,_from_the_conduction_edge_eV": {"r²SCAN": 0.97, "HSE06": 0.87, "DD-PBE0": 0.6, "HISS": 0.73, "HSE06, relaxed": 0.83}, "note": "The bare vacancy is shallow in r²SCAN, so the band may take its electrons."}, "note_on_the_runs": "A run of rough relaxations has up to four, with the time of all and the steps of the longest.", "run_times": ["rough r²SCAN relaxations of a search, in our DFT code, 17 runs (168 atoms): 63 to 1,469 s each on 4 vCPUs (AMD EPYC, Intel Xeon).", "relaxations with a learned potential, and not DFT (168 atoms): 7 s on one shared H100.", "r²SCAN relaxation and single point, in our DFT code, 2 runs (168 atoms): 205 to 260 s each on 8 vCPUs (AMD EPYC).", "single points in HSE06, DD-PBE0, HISS, with the search for lower states, in our DFT code (168 atoms): 41 s on one H100.", "HSE06 relaxation and single point, in our DFT code (168 atoms): 22 s on one H100.", "r²SCAN force constants by finite differences, in our DFT code, 2 runs (168 atoms): 219 to 298 s each on 8 vCPUs (AMD EPYC).", "the molecule F₂ in each method, with its modes, in our DFT code (2 atoms): 208 s on 8 vCPUs (AMD EPYC 9755).", "the molecule O₂ in each method, in our DFT code (2 atoms): 246 s on 8 vCPUs (AMD EPYC).", "single points in HSE06, DD-PBE0, HISS, with the search for lower states, in our DFT code (168 atoms): 52 s on one H200.", "HSE06 relaxation and single point, in our DFT code (168 atoms): 20 s on one H200.", "single points in r²SCAN, HSE06, DD-PBE0, HISS, with the search for lower states, in our DFT code (168 atoms): 125 s on one H200.", "single points in HSE06, with the search for lower states, in our DFT code (168 atoms): 38 s on one H200."]}